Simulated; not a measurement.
{"formula": "BaY4Si5O17", "space_group": "P2_1/m", "property": "point defect", "of": {"defect": "F on O's site", "site": ["O", "4f", 0.3624, 0.6735, 0.703]}, "method": {"name": "r²SCAN supercell at one k-point, searched from several starting structures in PBEsol, corrected for its size, and set against HSE06's band edges", "program": "VASP 6.6.1, with our DFT code for the band edges and the permittivity, and pydefect 0.10.1 for the correction", "known_error": "Twenty donors' levels were 0.15 eV from measured ones on average, but the seven deeper than 0.1 eV were 0.4 off and the worst 1.4; formation energies were 0.5 eV off for Schottky and Frenkel pairs, nearly all in halides, and a like calculation of neutral oxygen vacancies was 0.8 eV off."}, "notes": ["The remaining notes are on the crystal's structure and ground state.", "The gap in r²SCAN is typically 20 to 30% too narrow, by our tests."], "caution": "Some of these results are doubtful; see the notes after them.", "values": {"host_band_gap_eV": 6.64, "stable_charges": [1, -1], "transition_levels": [{"charges": "+1/-1", "above_valence_band_eV": 4.94, "below_conduction_band_eV": 1.7}], "formation_energy_with_fermi_level_at_valence_band_top_eV": {"+1": -3.18, "0": 2.64, "-1": 6.69}, "formation_energy_with_fermi_level_in_mid_gap_eV": 0.14, "growth_for_these_energies": {"favours_the_defect": "most", "chemical_potentials_from_elements_at_0_K_eV": {"F": -4.99, "O": -4.58}, "in_equilibrium_with": ["elemental Si", "solid Y₂Si₂O₇ from the Materials Project", "solid BaY₂Si₃O₁₀ from the Materials Project", "solid Y₃Si₃O₁₀F from the Materials Project", "solid BaY₂Si₂O₇F₂ from the Materials Project"]}}, "structure": {"cell": {"a": 5.542, "b": 19.794, "c": 6.881, "beta": 106.65}, "sites": [["Ba", "2e", 0.2433, 0.25, 0.3107], ["Y", "4f", 0.3011, 0.0389, 0.6182], ["Y", "4f", 0.3523, 0.6584, 0.0185], ["Si", "2e", 0.0644, 0.25, 0.7807], ["Si", "4f", 0.1968, 0.0608, 0.0956], ["Si", "4f", 0.2284, 0.6358, 0.4927], ["O", "2a", 0, 0, 0], ["O", "2e", 0.3559, 0.25, 0.9186], ["O", "2e", 0.8665, 0.25, 0.9142], ["O", "4f", 0.0184, 0.1837, 0.6304], ["O", "4f", 0.0437, 0.1284, 0.1151], ["O", "4f", 0.1031, 0.5635, 0.5188], ["O", "4f", 0.3624, 0.6735, 0.703], ["O", "4f", 0.3696, 0.0732, 0.9412], ["O", "4f", 0.3741, 0.0342, 0.3131], ["O", "4f", 0.4194, 0.6295, 0.3516]], "relaxed_in": "r²SCAN", "starting_structure": "a calculated one from the Materials Project"}, "ground_state": {"method": "r²SCAN", "program": "our DFT code", "energy_above_hull_meV_per_atom": 0, "magnetic_order": "none"}, "notes_on_the_results": {"notes": ["Charges from +1 to −1 were calculated, in a supercell of 162 atoms whose images lie 10.0 Å apart. There, at one mean-value k-point, away from Γ, VASP relaxed 13 defect structures with PBEsol, and then, with r²SCAN, the best at each charge that the defect held. A relaxation stops, often at its first step in the second functional, once it is predicted to gain under 4 meV more in the first or 8 meV in the second, and that gain is counted. One that runs out of steps may have up to 50 meV left. The size correction (after Kumagai and Oba) uses a static permittivity of 8.8 to 10.8 by axis. Of three sites it is on the one that is lowest at a charge of +1, by 0.68 and 0.73 eV in PBEsol. Its other charges were started only there, and on another site its levels may differ. Of the ten sites that O has, only three were calculated.", "Aligned by the mean electrostatic potential, HSE06's valence-band top lies 0.81 eV below r²SCAN's, and its conduction-band bottom 0.28 eV above r²SCAN's, whose gap is 5.56 eV with the supercell's settings. Unless it is said below, a deep level stays put while those edges move, so its depth changes by that edge's shift.", "The level (+1/−1) takes more than one electron at once (negative U), and there the charge 0 lies 0.89 eV higher.", "At a charge of +1, it has 1 Si at 1.67 Å and 1 Y at 2.40 Å, where O had 1 Si at 1.61 Å and 1 Y at 2.21 Å. At a charge of −1, it has 2 Y at 2.20 to 2.28 Å, 3 O at 2.45 to 2.68 Å and 1 Ba at 2.51 Å, where O had 1 Si at 1.61 Å and 1 Y at 2.21 Å (of which 1 Si is now 2.96 Å away), and lies 1.9 Å off the site.", "F₂ and O₂ are taken as no richer than at 1000 K and 1 bar, and all else is at 0 K. With the Fermi level less than 3.18 eV above the valence-band top its energy is below zero, so it would form until it had pushed the Fermi level back.", "Only the nearest neighbours are listed, so longer bonds may be left out. HSE06 often makes so wide a gap too narrow, by a few tenths of an eV or, in the widest, by over 2 eV, so levels may lie further from one edge or both than is given, and one just inside the true gap may be missed. The edges' error also passes into the formation energies of charged states, and of those with a shallow or localised carrier."]}, "run_times": {"this_property": ["Our DFT code, r²SCAN single point (54 atoms, 12 k-points): 11 s on 16 vCPUs (AMD EPYC).", "Our DFT code, HSE06 single point with band energies (54 atoms, 10 k-points, bands at 2 k-points): 4.4 min on 32 vCPUs (AMD EPYC).", "Our DFT code, r²SCAN single point with band energies (54 atoms, 24 k-points, bands at 4 k-points): 20 s on 16 vCPUs (AMD EPYC).", "Our DFT code, r²SCAN DFPT Γ-point phonons, permittivity and Born charges with their ground state (54 atoms, 12 k-points, further k-points of its own for the field's response): 5.2 min on 16 vCPUs (AMD EPYC).", "pydefect, finite-size charge corrections, 12 runs: 2 to 5 s each on 4 vCPUs, summing to 48 s.", "Its runs, timed or not, include those on the perfect crystal, and any on an element, but not those behind its hull of competing phases."]}}